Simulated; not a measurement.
{"formula": "AuSn", "space_group": "P6_3/mmc", "property": "dilute substitutional solute", "of": {"solute": "Te"}, "method": {"name": "r²SCAN supercell, relaxed in a fixed cell and corrected for its strain", "program": "dft", "known_error": "In pure non-magnetic metals, plain r²SCAN missed 22 measured heats of solution by 0.13 eV on average and up to 0.5, 32 changes of volume by 0.6 Å³ and up to 3.8, with transition metals' the worst, and 18 bindings with a vacancy by 0.07 eV and up to 0.2, and all three heats at saturation were 0.3 to 0.7 eV too high; no compound was checked."}, "notes": ["One atom of Te took the place of one of Sn or Au in a supercell of 48 atoms that repeats every 10.4 Å, and the atoms were relaxed in the fixed cell. Each of two unlike sites was calculated.", "No site between the atoms was calculated. Each relaxation kept its starting symmetry, so a lower form with less would have been missed. Zero-point motion and the entropy of vibrations are left out.", "The values leave out spin–orbit coupling."], "structure": {"cell": {"a": 4.355, "c": 5.602}, "sites": [["Au", "2a", 0, 0, 0], ["Sn", "2c", "1/3", "2/3", 0.25]], "relaxed_in": "r²SCAN", "starting_structure": "a measured one from the Crystallography Open Database"}, "values": {"replaces": "Sn", "heat_of_solution_from_its_element_eV": 0.15, "chemical_potential_of_the_replaced_atom_for_that_heat_from_its_element_eV": -0.26, "heat_of_solution_at_saturation_eV": 0.46, "change_of_volume_Å3_per_solute_atom": 5.2}, "ground_state": {"method": "r²SCAN", "program": "dft", "energy_above_hull_meV_per_atom": 0, "magnetic_order": "none"}, "notes_on_the_results": {"notes": ["Its heat of solution on Sn is 0.15 eV, counted from trigonal Te (space group P3_121). That is for the growth of the host that favours the solute most, with a chemical potential, counted from the element at 0 K, of −0.26 eV for Sn, in equilibrium with elemental Au. It would be 1.26 eV on Au, in the growth that favours each. At saturation the heat on Sn is 0.46 eV, with chemical potentials, counted from the elements at 0 K, of −0.31 eV for Te and −0.26 eV for Sn, in equilibrium with elemental Au and solid AuSnTe (structure by analogy). The higher that is, the less dissolves.", "Relaxing moves the nearest atoms: 6 Au by 0.07 Å outwards on average. By the cell's stress and the host's bulk modulus, each atom of Te would swell the crystal by 5.2 Å³, or 23% of a mean atom's volume. No moment was put on the solute."]}, "run_times": {"this_property": ["Choice of a supercell: 3 s on 16 vCPUs (Intel Xeon).", "r²SCAN single point, 3 runs (4 atoms, 1,536 k-points): 12 to 15 s each on 4 vCPUs (AMD EPYC), summing to 41 s.", "r²SCAN single point, 2 runs (48 atoms, 128 k-points): 68 s to 1.7 min each on 16 vCPUs (AMD EPYC).", "r²SCAN relaxation in a fixed cell, 4 runs (48 atoms, 3×3×3 k-mesh): from 18 s to 81 s (both of those: 4 steps) on 16 vCPUs, summing to 2.9 min.", "Together these used 94 vCPU-minutes.", "Its runs, timed or not, include those on the perfect crystal, but not any shared ones behind its elements' energies and its competing phases."]}}